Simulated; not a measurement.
{"formula": "Mg2CdS3", "space_group": "Fdd2", "property": "band gap", "method": {"name": "HSE06, without phonons or spin–orbit coupling, but for the values that name the coupling", "program": "dft", "known_error": "In our tests on 150 semiconductors to which it gave 1 to 4 eV, HSE06 missed the measured gap by 0.3 eV on average, and was up to about 1 eV too narrow in ionic ones."}, "values": {"band_gap_eV": 3.57, "gap_type": "direct", "valence_top_at": "Γ", "conduction_bottom_at": "Γ", "least_direct_gap_eV": 3.57, "band_gap_with_spin_orbit_eV": 3.55}, "structure": {"cell": {"a": 8.102, "b": 24.308, "c": 11.464}, "sites": [["Mg", "8a", 0, 0, 0], ["Mg", "8a", 0, 0, 0.4994], ["Mg", "16b", 0.0008, 0.166, 0.4989], ["Cd", "16b", 0.0007, 0.3319, 0.4992], ["S", "16b", 0.0003, 0.2464, 0.3703], ["S", "16b", 0.0077, 0.0814, 0.8751], ["S", "16b", 0.0073, 0.4171, 0.8775]], "relaxed_in": "r²SCAN", "starting_structure": "a calculated one from the Alexandria database"}, "ground_state": {"method": "r²SCAN", "program": "dft", "energy_above_hull_meV_per_atom": 21, "band_gap_eV": 3.08, "magnetic_order": "none"}, "notes_on_the_results": {"notes": ["The gap with spin–orbit coupling is HSE06's, less the 0.02 eV that the coupling takes from the gap in r²SCAN on this structure."]}, "run_times": {"this_property": ["HSE06 single point (24 atoms, 15 k-points): 22 s on 16 vCPUs (AMD EPYC).", "r²SCAN+SOC single point with band energies (24 atoms, 25 k-points, with a search for the band edges over many further k-points): 98 s on 16 vCPUs (AMD EPYC).", "Together these used 32 vCPU-minutes.", "Of these, the runs added for a study of the band edges with spin–orbit coupling (methods run: r²SCAN+SOC) used 26 vCPU-minutes.", "A calculation may also rest on runs that weren't added for it."]}}